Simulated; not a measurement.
{"formula": "Cu2HgSiTe4", "space_group": "I-42m", "property": "point defect", "of": {"defect": "Cr on Cu's site"}, "method": {"name": "HSE06 supercell at one k-point, with the atoms relaxed from where r²SCAN+rVV10 left them after a search in PBEsol, and corrected for its size, with r²SCAN+rVV10's changes of energy in a larger supercell of 128 atoms", "program": "VASP 6.6.1, with our DFT code for the band gap and the permittivities, our DFT code for the step to the valence-band top and the gap's change on relaxing, and pydefect 0.10.1 for the correction", "known_error": "Twelve levels of V to Ni in five semiconductors, none an oxide or halide, lay 0.2 eV too near the valence band on average and up to 0.75; those tests had no larger supercell and no relaxation in the hybrid. Any check of this hybrid's levels against measurement, here or in the notes, used r²SCAN's step from the supercell's highest filled level to the valence-band top. None was repeated with the hybrid's own step, which is used here. That step is calculated in our DFT code, and is taken to be the same in VASP."}, "notes": ["Where Cr has a partly filled d or f shell, its levels are less sure, since its starting structures and spins come from semilocal functionals, and a hybrid too can misplace such a shell.", "Only the nearest neighbours are listed, so longer bonds may be left out.", "The remaining notes are on the crystal's structure and ground state.", "The ground state's two gaps alone don't show whether spin–orbit coupling has inverted the bands.", "r²SCAN+rVV10 puts Cu's and Ag's filled d levels too high, so such a compound's gap is typically 0.6 to 1.1 eV too narrow, and can close.", "With spin–orbit coupling a gap in r²SCAN+rVV10 is usually too narrow, unless the bands are inverted, so it needn't be nearer the real one than the gap without."], "caution": "Some of these results are doubtful; see the notes after them.", "structure": {"cell": {"a": 6.116, "c": 11.78}, "sites": [["Cu", "4d", 0, 0.5, 0.25], ["Hg", "2a", 0, 0, 0], ["Si", "2b", 0, 0, 0.5], ["Te", "8i", 0.2295, 0.2295, 0.3646]], "relaxed_in": "r²SCAN+rVV10", "starting_structure": "a calculated one from the Materials Project"}, "values": {"host_band_gap_eV": 0.9, "stable_charges": [1, 0], "transition_levels": [{"charges": "+1/0", "above_valence_band_eV": 0.25, "below_conduction_band_eV": 0.65}], "capture_of_a_carrier": {"charge_before": 1, "captures": "electron", "zero_phonon_line_eV": 0.65, "relaxation_energy_eV": 0.09, "mean_phonon_energy_meV": null, "huang_rhys_factor": null, "classical_barrier_to_nonradiative_capture_eV": null, "emission_peak_if_radiative_eV": 0.55, "emission_width_at_300_K_eV": 0.16}}, "ground_state": {"method": "r²SCAN+rVV10", "program": "our DFT code", "energy_above_hull_meV_per_atom": 0, "magnetic_order": "none"}, "notes_on_the_results": {"notes": ["Charges from +3 to −1 were calculated, in a supercell of 48 atoms whose images lie 11.3 Å apart. There, at one mean-value k-point, away from Γ, VASP relaxed 24 defect structures with PBEsol, and then, with r²SCAN+rVV10, the best at each charge that the defect held. A relaxation stops, often at its first step in the second functional, once it is predicted to gain under 4 meV more in the first or 8 meV in the second, and that gain is counted. One that runs out of steps may have up to 50 meV left. The size correction (after Kumagai and Oba) uses a static permittivity of 13.5 to 16.0 by axis, from our DFT code's perturbation theory with r²SCAN. That functional gives this crystal a direct gap of only 0.36 eV, so the permittivity is a rough one, from a coarse k-mesh that avoids the points of high symmetry.", "VASP then relaxed the perfect cell and seven of the defect's structures in HSE06, on the same lattice but without dispersion forces. The perfect cell's atoms moved by up to 0.03 Å, which gained 0.10 eV, and the defect's structures were given the same moves beforehand. The valence-band top is the perfect cell's highest level, moved by HSE06's own step from its k-point to the true top. The gap of 0.90 eV is HSE06's by our DFT code on r²SCAN's structure, plus the 0.05 eV by which relaxing widened it in the crystal's own cell. These values leave out spin–orbit coupling, which narrows the ground state's gap by 0.16 eV. The step from the perfect cell's highest filled level to the valence-band top is 0.20 eV, by two HSE06 runs in our DFT code: the relaxed perfect supercell at its one k-point, and the crystal's own cell on a k-mesh, with its atoms given that part of the supercell's moves which keeps the crystal's symmetry. Having only one k-point shifts that level, usually downwards through the exact exchange, and counting the step from it cancels that error.", "With r²SCAN+rVV10, VASP also relaxed the states that are stable or nearly so in a larger supercell, of 128 atoms whose images lie 17.0 Å apart, and corrected them likewise. That changed their energies by +0.03 eV at +1 and 0.00 eV at 0. HSE06 wasn't run in that cell, and its energies at those charges are given the same changes.", "As the Fermi level rises through the gap, the defect's charge goes from +1 to 0. (+1/0) lies 0.25 eV above the valence-band top and 0.65 eV below the conduction-band bottom. No negative state was found to be stable in the gap.", "Counting from the valence-band top, the study from r²SCAN+rVV10's energies, in HSE06's gap of 0.85 eV on r²SCAN's structure, has (+1/0) at 0.44 eV. Not all of that study's levels are settled.", "At a charge of +1, with four unpaired electrons and 91% of the atoms' spin on one Cr, it has 4 Te at 2.68 to 2.72 Å, where Cu had 4 Te at 2.57 Å. At a charge of 0, with five unpaired electrons and 93% of the atoms' spin on one Cr, it has 4 Te at 2.69 Å, where Cu had 4 Te at 2.57 Å.", "In HSE06 some of the charge is in a band at a charge of +3 and +2, so those are left out.", "The defect's own relaxation in HSE06 gained 0.02 eV at +1, 0.01 eV at 0 and 0.02 eV at −1.", "At a charge of +1 the defect can capture an electron from the conduction-band bottom, which frees 0.65 eV. The atoms then move, by 2.6 amu^½ Å in mass-weighted distance, and give 0.09 eV to phonons, so the emission peaks at 0.55 eV. Of that relaxation, 0.03 eV is the correction for the cell's size, mostly for the ions' polarisation beyond it. The motion and its forces are only those within the cell. They relax too little within the cell for the phonons' energy to be told from noise, but by a classical estimate the band is 0.16 eV wide at half its height at 300 K. As it came, that energy is 27 meV, for a Huang–Rhys factor of 3.5, which is only for information. The two states' parabolas cross 0.80 eV up, which is the classical barrier to capture without light. Any error in HSE06's gap passes into these energies. This isn't the light of a transition within Cr's own d or f shells, which wasn't calculated. With so little relaxation the barrier can't be told from noise either. In our one test, HSE06 put the emission of C in GaN 0.6 eV too low."]}, "run_times": {"this_property": ["Our DFT code, r²SCAN single point, 2 runs (8 atoms): 7 s (75 k-points) and 16 s (200 k-points) on 4 vCPUs (AMD EPYC).", "Our DFT code, r²SCAN single point with band energies, 4 runs (8 atoms, 5×5×5 k-mesh): from 11 s (bands at 3 k-points) to 19 s (bands at 70 k-points) on 4 vCPUs (AMD EPYC), summing to 55 s.", "Our DFT code, HSE06 single point with band energies (8 atoms, 75 k-points, bands at 2 k-points): 59 s on 16 vCPUs (AMD EPYC).", "Our DFT code, HSE06 single point (8 atoms, 75 k-points): 40 s on 16 vCPUs (AMD EPYC).", "Our DFT code, r²SCAN DFPT permittivity and Born charges with their ground state (8 atoms, 75 k-points): 3.9 min on 16 vCPUs (AMD EPYC).", "Our DFT code, r²SCAN DFPT Γ-point phonons with their ground state (8 atoms, 75 k-points): 12 min on 16 vCPUs (AMD EPYC).", "pydefect, finite-size charge corrections, 34 runs: 2 to 4 s each on 4 vCPUs (AMD EPYC), summing to 1.7 min.", "Our DFT code, HSE06 single point of the perfect supercell for the step to the valence-band top (48 atoms, 1 k-point): 20 s on 16 vCPUs (Intel Xeon).", "Our DFT code, HSE06 single point with band edges, on the relaxed atoms, for the step to the valence-band top (8 atoms, 125 k-points): 23 s on 16 vCPUs (Intel Xeon).", "Our DFT code, HSE06 single point with band edges for the step to the valence-band top (8 atoms, 125 k-points): 22 s on 16 vCPUs (Intel Xeon).", "Its runs, timed or not, include those on the perfect crystal, and the semilocal search for the defect's structures."]}}